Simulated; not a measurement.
{"series": "Core levels after adsorption of the compounds MF6 on bare Ru(0001)", "what_changes": "the central atom M", "about": "These values are gathered from the members' own records, and the series may have further members that aren't given here. A pair of members is compared in the methods that have both. The methods disagree on it if two put it in opposite orders, each by more than any stated margin, and it's otherwise too close to tell if one is within that margin. Signs are counted likewise. A percentage is null where the mean size is within the margin. Agreement between methods doesn't show that they're right.", "quantities": [{"quantity": "shift of the named atom's line from the free molecule's, in eV", "methods_and_checks": ["Plane-wave PAW DFT in VASP 6.6.1, as the difference of total energies with and without a core hole, corrected on a surface for the hole's periodic images. Each functional takes the same structure, which r²SCAN+rVV10 in our DFT code relaxed, mostly from a learned potential's proposal. Each element's binding energies are tied to one measured line, so the functionals' agreement on their size shows little, and it's their changes between members that test them. The runs have a frozen core, and on our test molecules r²SCAN's 2p shifts of Al, Si, P and S were on average 6 to 7% larger than all-electron PySCF's, by up to 0.6 eV, and some metals' were off by as large a share or more. A small shift whose initial- and final-state parts nearly cancel can be off by a larger one. A member with unlike atoms of an element gives the sort that its note names. Unless the quantity names an element, that atom can be of another element from one member to the next, as the one that binds comes first. Outside metals each face has its own zero, its vacuum level, so a change of binding energy between faces includes that of their potentials, and spectra wouldn't show it as it stands. Members can differ in their site and coverage, and their own records have the known errors."], "members": [{"member": "MoF6", "note": "3d5/2 of Mo in MoF6, bonded to 6 F, and to Ru of the surface; counted from free MoF6's Mo bonded to 6 F; its sort is unchecked against measurements", "r²SCAN": -8.22, "RPBE": -7.79, "PBEsol": -7.47}, {"member": "WF6", "note": "4f7/2 of W in WF6, bonded to 6 F, and to Ru of the surface; counted from free WF6's W bonded to 6 F; its sort is unchecked against measurements", "r²SCAN": -6.78, "RPBE": -6.41, "PBEsol": -6.14}], "agreement": {"margin": 0.1, "all methods": {"on_each_member's_sign": {"agree": 2, "disagree": 0}, "on_each_pair's_order": {"agree": 1, "disagree": 0}}, "RPBE against r²SCAN": {"on_each_member's_sign": {"agree": 2, "disagree": 0}, "on_each_pair's_order": {"agree": 1, "disagree": 0}, "mean_difference": 0.4, "mean_absolute_difference_as_percent_of_the_mean_size": 5.3, "mean_absolute_difference_in_changes_between_members_as_percent_of_their_mean_size": 4.2}, "PBEsol against r²SCAN": {"on_each_member's_sign": {"agree": 2, "disagree": 0}, "on_each_pair's_order": {"agree": 1, "disagree": 0}, "mean_difference": 0.695, "mean_absolute_difference_as_percent_of_the_mean_size": 9.3, "mean_absolute_difference_in_changes_between_members_as_percent_of_their_mean_size": 7.6}}}, {"quantity": "F 1s binding energy from the Fermi level, in eV", "methods_and_checks": ["Plane-wave PAW DFT in VASP 6.6.1, as the difference of total energies with and without a core hole, corrected on a surface for the hole's periodic images. Each functional takes the same structure, which r²SCAN+rVV10 in our DFT code relaxed, mostly from a learned potential's proposal. Each element's binding energies are tied to one measured line, so the functionals' agreement on their size shows little, and it's their changes between members that test them. The runs have a frozen core, and on our test molecules r²SCAN's 2p shifts of Al, Si, P and S were on average 6 to 7% larger than all-electron PySCF's, by up to 0.6 eV, and some metals' were off by as large a share or more. A small shift whose initial- and final-state parts nearly cancel can be off by a larger one. A member with unlike atoms of an element gives the sort that its note names. Unless the quantity names an element, that atom can be of another element from one member to the next, as the one that binds comes first. Outside metals each face has its own zero, its vacuum level, so a change of binding energy between faces includes that of their potentials, and spectra wouldn't show it as it stands. Members can differ in their site and coverage, and their own records have the known errors."], "members": [{"member": "MoF6", "note": "1s of F in MoF6, bonded to Mo, and to Ru of the surface; the mean of 2 at 683.23 and 3 at 683.95 in r²SCAN; its sort is unchecked against measurements", "r²SCAN": 683.66, "RPBE": 683.66, "PBEsol": 683.8}, {"member": "WF6", "note": "1s of F in WF6, bonded to W, and to Ru of the surface; the mean of 1 at 683.06 and 3 at 684.07 in r²SCAN; its sort is unchecked against measurements", "r²SCAN": 683.82, "RPBE": 683.8, "PBEsol": 683.91}], "agreement": {"margin": 0.1, "all methods": {"on_each_member's_sign": {"agree": 2, "disagree": 0}, "on_each_pair's_order": {"agree": 1, "disagree": 0}}, "RPBE against r²SCAN": {"on_each_member's_sign": {"agree": 2, "disagree": 0}, "on_each_pair's_order": {"agree": 1, "disagree": 0}, "mean_difference": -0.01, "mean_absolute_difference_as_percent_of_the_mean_size": 0.0, "mean_absolute_difference_in_changes_between_members_as_percent_of_their_mean_size": 12.5}, "PBEsol against r²SCAN": {"on_each_member's_sign": {"agree": 2, "disagree": 0}, "on_each_pair's_order": {"agree": 1, "disagree": 0}, "mean_difference": 0.115, "mean_absolute_difference_as_percent_of_the_mean_size": 0.0, "mean_absolute_difference_in_changes_between_members_as_percent_of_their_mean_size": 31.3}}}, {"quantity": "shift from the substrate's own line, of a surface atom that the species has changed, in eV", "methods_and_checks": ["Plane-wave PAW DFT in VASP 6.6.1, as the difference of total energies with and without a core hole, corrected on a surface for the hole's periodic images. Each functional takes the same structure, which r²SCAN+rVV10 in our DFT code relaxed, mostly from a learned potential's proposal. Each element's binding energies are tied to one measured line, so the functionals' agreement on their size shows little, and it's their changes between members that test them. The runs have a frozen core, and on our test molecules r²SCAN's 2p shifts of Al, Si, P and S were on average 6 to 7% larger than all-electron PySCF's, by up to 0.6 eV, and some metals' were off by as large a share or more. A small shift whose initial- and final-state parts nearly cancel can be off by a larger one. A member with unlike atoms of an element gives the sort that its note names. Unless the quantity names an element, that atom can be of another element from one member to the next, as the one that binds comes first. Outside metals each face has its own zero, its vacuum level, so a change of binding energy between faces includes that of their potentials, and spectra wouldn't show it as it stands. Members can differ in their site and coverage, and their own records have the known errors."], "members": [{"member": "MoF6", "note": "3d5/2 of surface Ru bonded to 9 Ru, and to F and Mo of the species; its sort is unchecked against measurements", "r²SCAN": -0.04, "RPBE": -0.04, "PBEsol": -0.04}, {"member": "WF6", "note": "3d5/2 of surface Ru bonded to 9 Ru, and to F of the species; its sort is unchecked against measurements", "r²SCAN": -0.21, "RPBE": -0.22, "PBEsol": -0.18}], "agreement": {"margin": 0.1, "all methods": {"on_each_member's_sign": {"agree": 1, "disagree": 0, "too_close_to_tell": 1}, "on_each_pair's_order": {"agree": 1, "disagree": 0}}, "RPBE against r²SCAN": {"on_each_member's_sign": {"agree": 1, "disagree": 0, "too_close_to_tell": 1}, "on_each_pair's_order": {"agree": 1, "disagree": 0}, "mean_difference": -0.005, "mean_absolute_difference_as_percent_of_the_mean_size": 4.0, "mean_absolute_difference_in_changes_between_members_as_percent_of_their_mean_size": 5.9}, "PBEsol against r²SCAN": {"on_each_member's_sign": {"agree": 1, "disagree": 0, "too_close_to_tell": 1}, "on_each_pair's_order": {"agree": 1, "disagree": 0}, "mean_difference": 0.015, "mean_absolute_difference_as_percent_of_the_mean_size": 12.0, "mean_absolute_difference_in_changes_between_members_as_percent_of_their_mean_size": 17.6}}}]}